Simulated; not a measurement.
{"formula": "ZnCr2O4", "space_group": "Fd-3m", "property": "the elastic constants, and the bulk, shear and Young's moduli", "method": {"name": "small strains, starting from the crystal as relaxed in PBE+U (U = 2.8 eV on Cr)", "program": "our DFT code", "run_in": "PBE+U", "as_run": ["Our DFT code strained the relaxed crystal, in PBE+U."], "in_general": "The cell is strained slightly along each independent direction, its atoms are relaxed, and the elastic constants are read from the stresses, in the ground state's own method and magnetic order. The moduli are Hill's means for a dense polycrystal at 0 K. They say how a perfect crystal gives at first, and nothing of when it yields or breaks. Our DFT code, VASP or ABINIT gives the forces and stresses, and our own scripts fit the constants to them. Outside our DFT code they also relax the atoms, and they correct VASP's stress for its cutoff."}, "notes": ["Our DFT code strained the relaxed crystal, in PBE+U."], "values": {"bulk_modulus_in_GPa": 174, "shear_modulus_in_GPa": 73, "Young's_modulus_in_GPa": 193}, "structure": {"origin_choice": 2, "cell": {"a": 8.427}, "sites": [["Zn", "8a", 0.125, 0.125, 0.125], ["Cr", "16d", 0.5, 0.5, 0.5], ["O", "32e", 0.2615, 0.2615, 0.2615]], "relaxed_in": "PBE+U (U = 2.8 eV on Cr)", "starting_structure": "a measured one from the Crystallography Open Database"}, "notes_on_the_results": {"notes": ["Elastic constants in GPa (atoms relaxed under strains of about 1%, averaged over magnetic domains): C₁₁ = 252, C₁₂ = 135, C₄₄ = 85.2.", "A polycrystal, by Hill's mean: bulk modulus 174 GPa, shear modulus 73.3 GPa, Young's modulus 193 GPa, Poisson's ratio 0.32."]}, "run_times": {"this_calculation": ["Our DFT code, PBE+U relaxation in a fixed cell for the elastic constants, 5 runs (28 atoms, 64 k-points, spin-polarised): from 1.8 min to 5.0 min (both of those: 5 steps) on 16 vCPUs (Intel Xeon), summing to 17 min."]}}